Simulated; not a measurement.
{"formula": "C10H8CdCl2N2", "space_group": "C2/c", "property": "orbital make-up of the electronic states", "method": {"name": "r²SCAN+rVV10, with Löwdin's projections of the states", "program": "our DFT code", "known_error": "In our tests on 61 crystals, our DFT code and VASP agreed within 0.05 eV on a centre and 1 point on a share nine times in ten, but another choice of orbitals often changes a share by 10 to 60% of itself, and typically moves a centre by 0.1 eV, or by 0.3 for an early metal's d and 0.7 for a metal's p."}, "notes": ["Our DFT code projects the states on free atoms' orbitals, made orthogonal by Löwdin's method, and our own script averages over energy, so counts and shares are approximate.", "A shell's centre is the mean energy of the middle 80% of its filled states, over all its element's atoms, and its marks are the means around their 10% and 90% points. Its count includes its share of the bonds, so a formally empty shell has one too.", "What a shell has below the lowest energy that is counted, as in the 2s bands of N, O and F, is left out, so its count can be short.", "In our tests against measurement (in arXiv:1505.05245 and arXiv:2007.11150), r²SCAN put the d states of Zn and Cd 1.6 to 3.2 eV too high.", "Energies are from the valence-band top, and states are counted down to −12 eV, or −17 for Cd 4d. A shell may have gaps between its marks, so its centre is a mean and needn't be a level. Weight in a distant band can pull a mark far out, and the centre too.", "The shares of the highest filled and the lowest empty state are means over any states that are degenerate with them. Those within 0.3 eV can differ, since a flatter band nearby can outweigh that state.", "The rest of the states lies in shells that aren't named, such as most elements' outer s, or in no orbital, as between the atoms. Most metals' empty p shells aren't projected on, so their neighbours' counts and shares take in part of that weight.", "The remaining notes are on the crystal's structure and ground state.", "The gap in r²SCAN+rVV10 is typically 20 to 30% too narrow, by our tests."], "structure": {"cell": {"a": 16.997, "b": 9.243, "c": 7.008, "beta": 108.8}, "sites": [["N", "8f", 0.0759, 0.1992, 0.393], ["H", "8f", 0.06, 0.1622, 0.8339], ["H", "8f", 0.1754, 0.3131, 0.5744], ["H", "8f", 0.2023, 0.1497, 0.0667], ["H", "8f", 0.2355, 0.4075, 0.3079], ["Cd", "4e", 0, 0.4075, 0.25], ["C", "8f", 0.0426, 0.0701, 0.3233], ["C", "8f", 0.0868, 0.0577, 0.8868], ["C", "8f", 0.1531, 0.2054, 0.5221], ["C", "8f", 0.1674, 0.0506, 0.0187], ["C", "8f", 0.2019, 0.0832, 0.5873], ["Cl", "8f", 0.0968, 0.4194, 0.0073]], "relaxed_in": "r²SCAN+rVV10", "starting_structure": "a measured one from the Crystallography Open Database"}, "values": {"filled_shells": {"N 2p": {"electrons_per_atom": 3.6, "centre_eV": -3.93, "lower_mark_eV": -9.3, "upper_mark_eV": -0.7}, "H 1s": {"electrons_per_atom": 0.7, "centre_eV": -5.57, "lower_mark_eV": -9.8, "upper_mark_eV": -2.9}, "Cd 4d": {"electrons_per_atom": 10.0, "centre_eV": -6.17, "lower_mark_eV": -6.5, "upper_mark_eV": -5.2}, "C 2p": {"electrons_per_atom": 2.8, "centre_eV": -4.68, "lower_mark_eV": -9.6, "upper_mark_eV": -1.0}, "Cl 3p": {"electrons_per_atom": 5.7, "centre_eV": -1.07, "lower_mark_eV": -2.7, "upper_mark_eV": -0.3}}, "shares_within_0.3_eV_of_the_valence_band_top_percent": {"C 2p": 39, "Cl 3p": 39, "N 2p": 14, "Cd 4d": 4, "H 1s": 1, "the rest": 3}, "shares_within_0.3_eV_of_the_conduction_band_bottom_percent": {"C 2p": 69, "N 2p": 27, "the rest": 4}, "shares_of_the_highest_filled_state_percent": {"C 2p": 92, "Cl 3p": 5, "N 2p": 2, "the rest": 1}, "shares_of_the_lowest_empty_state_percent": {"C 2p": 65, "N 2p": 30, "the rest": 4}}, "ground_state": {"method": "r²SCAN+rVV10", "program": "our DFT code", "energy_above_hull_meV_per_atom": 192, "magnetic_order": "none"}, "run_times": {"this_property": ["Our DFT code, r²SCAN+rVV10 single point with density of states (46 atoms, 36 k-points, 441-point k-mesh for the density of states): 48 s on 16 vCPUs (AMD EPYC)."]}}